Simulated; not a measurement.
{"property": "binding of a point defect to a dislocation", "host": "SiC", "host_structure": "4H", "dislocation": "basal 30° Shockley partial", "burgers_vector": "1/3⟨1-100⟩, 1.78 Å long", "line": "⟨11-20⟩", "glide_plane": "(0001)", "core": "Si core", "form": "glide set, with its core atoms paired along the line", "defect": "Mo in place of Si", "series": ["Substitutes for Si, and its vacancy, at the basal 30° Shockley partial (Si core) in 4H-SiC, by defect", "Mo in place of Si at the dislocations of 4H-SiC, by dislocation"], "definition": "The defect's energy in the perfect crystal less that at its best place found at the core, each over the same cell without it, so that a positive value means attraction. The defect is defined by the atoms added and removed, and may take any shape. The main value has the Fermi level at the middle of each method's own gap, and on each side the charge that HSE06 makes stable there, among those found. The cores' own bands keep their filling.", "cell": "A periodic cell of 896 atoms, 12.3 Å long along the line, has two straight dislocations of opposite sign, joined by a ribbon of single Shockley stacking fault. Each lies 17 Å from the nearest other, and the cell was strained to cancel its mean stress, except along the line. The two cores are chemically unlike. One dislocation takes the defect.", "method": "Plane-wave PAW DFT in our DFT code, at 0 K, with no vibrations or spin–orbit coupling. Every run has a cutoff of 330 eV (the middle of its fade, and below the program's default for many elements) and Gaussian smearing of 0.01 eV. r²SCAN relaxed the structures, at its own lattice. The values in HSE06 and a dielectric-dependent r²SCAN hybrid (15.1% exact exchange, which is 1/ε∞ in r²SCAN) are single points on those. Each supercell's energy follows our DFT code's search for lower electronic states, magnetic ones included. The reference is a perfect supercell of 896 atoms with the same length along the line. Forces are under 0.02 eV/Å, at the k-point (¼, ¼, ¼). Charged cells have Kumagai and Oba's correction, with r²SCAN's static permittivity (a mean of 10.0), and the two cells are aligned by the potential at the atoms farthest from the cores. A charge counts only where our own test finds its carriers bound to the defect, and not spread through the cell or along a core. A carrier that only a hybrid's own relaxation would trap is missed.", "search": "At the core the learned potential PET-MAD made 62 relaxations, from unlike sites and from random leaps. At each charge of the main search another learned potential relaxed 41 starts. DFT relaxed 22 structures: the lowest of those and some sites picked for their strain or bonding, and at other charges its own lowest and some with a bond opened. The perfect crystal was searched likewise, with 13 in DFT.", "known_errors": "This kind of calculation missed its small check against measurements. In Si, r²SCAN binds neutral O 44% and neutral B 90% more strongly than measured, and neutral Au 53% more weakly, though measurements average over sites. A weaker check of sites, mostly against images of nitride alloys, passed with 9 of 10: in eight cases in GaN, AlN and diamond (four from one experiment) r²SCAN puts the solute on the observed side of the core, as its size alone would, and in GaN it picks the dislocation that gathers more Al, but not the one that gathers more Mg. Binding energies in other hosts, and the charge levels, are unchecked. In 15 repeats, a cell with 1.8 times the atoms changed r²SCAN's binding by 0.025 eV (3%) on average, and by up to 0.08 eV (20%) for a charged dopant in GaAs. In 5, a longer line changed it by 0.016 eV (1%) on average. In 29 random cases, two searches from different seeds, one twice as wide and neither with exchanges of atoms, gave main values within 0.05 eV in 25. For a vacancy and an interstitial in SiC they differed by 0.6 and 0.7 eV (19 and 66%). In 6 cases the energy at some charge differed by over 0.1 eV, so the other charges and the levels are less sure. On 67 bindings in 14 semiconductors, r²SCAN in VASP differed by 0.024 eV (2%) on average, and at most by 0.18 eV (43%), for Cu in InP. That leaves out five in which VASP ended in another spin state, and those in which it gave no value. In 58 tests of r²SCAN, PBEsol and RPBE on small cells, these settings gave forces within 0.5% of those at 600 eV with the default cores.", "charge": {"at_the_core": 0, "in_the_perfect_crystal": 0}, "binding_energy_eV": {"r²SCAN": 0.72, "HSE06": 0.71, "dielectric-dependent r²SCAN hybrid": 0.72}, "agreement": "All find attraction. They span 0.01 eV, or 1% of their mean size.", "by_charge": {"+2": {"r²SCAN at the core": "4 C at 1.96–2.00 Å, 0.0 μB, but not stable while the clean core is neutral, so the core itself may hold these carriers", "r²SCAN in the perfect crystal": "4 C at 1.96 Å, 0.0 μB"}, "+1": {"r²SCAN at the core": "4 C at 2.01–2.05 Å, 1.0 μB", "r²SCAN in the perfect crystal": "4 C at 1.98–2.01 Å, 1.0 μB", "binding_eV": {"r²SCAN": 0.82, "HSE06": 0.79}}, "0": {"r²SCAN at the core": "4 C at 2.03–2.09 Å, 2.0 μB", "r²SCAN in the perfect crystal": "4 C at 2.03–2.07 Å, 2.0 μB", "binding_eV": {"r²SCAN": 0.72, "HSE06": 0.71}}, "−1": {"r²SCAN at the core": "4 C at 2.10–2.14 Å, 3.0 μB", "r²SCAN in the perfect crystal": "4 C at 2.05–2.09 Å, 3.0 μB, and metastable, as freeing carriers to a band gains 0.10 eV"}, "−2": {"r²SCAN at the core": "3 C + 1 Si at 2.01–2.41 Å, 0.0 μB, but not stable while the clean core is neutral, so the core itself may hold these carriers", "r²SCAN in the perfect crystal": "4 C at 2.05–2.29 Å, 0.0 μB, and metastable, as freeing carriers to a band gains 0.68 eV"}}, "charge_levels": {"about": "Transitions between the charges that count, in eV above the perfect crystal's valence edge, so with no shallow, hydrogen-like ones. HSE06 has only the charges that r²SCAN makes stable in or near its gap, at the core or in the crystal. The core's are given only within the window in which the clean core stays neutral, as judged by the clean array's bands and by opening a bond to trap two carriers.", "r²SCAN": {"crystal's_gap": 2.61, "in_the_perfect_crystal": {"+2/+1": 0.33, "+1/0": 0.88}, "window": [0.44, 2.44], "at_the_core": {"+1/0": 0.99, "0/−1": 2.39}, "binding_eV_with_the_Fermi_level_at_the_window's_ends": [0.82, 0.77]}, "HSE06": {"crystal's_gap": 3.14, "in_the_perfect_crystal": {"+2/+1": 0.54, "+1/0": 1.19, "0/−1": 3.08}, "window": [0.72, 2.96], "at_the_core": {"+1/0": 1.28, "0/−1": 2.7}, "binding_eV_with_the_Fermi_level_at_the_window's_ends": [0.79, 0.97]}}, "by_place": {"about": "r²SCAN's binding at each unlike place that it relaxed, with the charge 0 there and in the perfect crystal. The crystal has hexagonal and cubic sites, and the reference is the lower, so a place of the other sort includes their difference.", "columns": ["x from the core's middle (Å)", "y", "the clean site's volume (% over the crystal's)", "nearest atoms", "binding (eV)"], "rows": [[1.4, -2.4, 3.8, "4 C at 2.03–2.09 Å", 0.72], [1.4, -2.3, 4.3, "4 C at 2.05–2.08 Å", 0.71], [-1.3, -2.3, 3.3, "4 C at 2.02–2.10 Å", 0.71], [2.4, 0.1, -3.1, "4 C at 2.04–2.11 Å", 0.65], [0.0, 0.4, 11.6, "3 C at 1.99–2.01 Å", 0.37], [11.6, 7.7, -0.7, "4 C at 2.03–2.07 Å", 0.07, "between the dislocations"], [0.8, 2.7, -4.7, "4 C at 2.02–2.07 Å", 0.0]]}, "structures_in_r²SCAN": {"about": "Of the main states. Atoms are given in Å from the guest, with z along the line, and at the core y normal to (0001). The crystal's nearest neighbours are 1.89 Å apart. A Löwdin charge depends on its basis, and suits only a comparison of the two places.", "clean_core": {"period_ang": 6.16, "in_6.16_ang_of_line": {"rings_of_3_4_5_or_7_atoms": {"5": 3}, "atoms_without_their_four_usual_neighbours": {"Si bonded to 3 C and 1 Si": 2}}, "shortest_and_longest_bonds_ang": {"Si–C": [1.83, 1.99], "Si–Si": [2.36, 2.36]}, "least_and_greatest_bond_angle_deg": [91, 124]}, "at_the_core": {"ang_from_the_core's_middle": 2.8, "side": "away from the extra half-plane (stretched)", "clean_site's_Voronoi_volume_percent_over_the_crystal's": 3.8, "clean_site's_neighbours": {"C": 4}, "electron's_potential_energy_at_the_clean_site_over_the_far_atoms'_eV": -0.22, "nearest_atoms": "4 C at 2.03–2.09 Å", "ang_off_its_site": 0.11, "host_atoms_that_moved_over_0.3_bonds": 0, "Lowdin_charge_e": 0.99, "moment_added_to_the_cell_muB": 2.0, "guest's_Hirshfeld_moment_muB": 1.45, "atoms": ["Mo 0.00 0.00 0.00", "C 1.02 -0.61 -1.65", "C 1.05 -0.56 1.68", "C -1.98 -0.54 -0.39", "C 0.33 2.03 0.38", "Si -2.80 0.13 1.12", "Si 0.93 -2.44 1.51", "C -0.01 -3.02 -0.09", "Si -1.85 -2.43 -0.25", "Si 1.16 2.59 -1.20", "Si 0.03 0.10 -3.10", "Si -1.34 2.79 0.23", "Si 0.93 -2.48 -1.63", "Si 0.06 0.12 3.12", "Si 2.80 0.06 -1.45", "Si 2.81 0.08 1.67", "C -1.77 -0.48 2.73"]}, "in_the_perfect_crystal": {"nearest_atoms": "4 C at 2.03–2.07 Å", "ang_off_its_site": 0.09, "host_atoms_that_moved_over_0.3_bonds": 0, "Lowdin_charge_e": 0.96, "moment_added_to_the_cell_muB": 2.0, "guest's_Hirshfeld_moment_muB": 1.46, "relaxation_volume_from_the_cell's_pressure_ang3": 7.7, "atoms": ["Mo 0.00 0.00 0.00", "C 0.98 -0.59 -1.68", "C 0.98 -0.59 1.68", "C -1.95 -0.59 0.00", "C 0.00 2.07 0.00", "C 0.00 -3.02 0.00", "Si -1.82 -2.45 0.00", "Si 0.91 -2.45 -1.57", "Si 0.91 -2.45 1.58", "Si 0.00 0.09 -3.11", "Si 0.00 0.09 3.12", "Si -2.71 0.09 -1.56", "Si -2.71 0.09 1.56", "Si 2.71 0.09 -1.56", "Si 2.71 0.09 1.56", "Si -0.89 2.62 -1.55", "Si -0.89 2.62 1.55", "Si 1.79 2.62 0.00"]}}, "run_times": ["r²SCAN relaxation of the host alone in the dipole's cell, with a search for lower electronic states, in our DFT code (896 atoms): 552 s on 32 vCPUs (AMD EPYC).", "a search of a defect's sites and shapes, with the learned potential PET-MAD, 2 runs (896 atoms): 214 to 299 s each on 16 vCPUs (AMD EPYC, Intel Xeon).", "r²SCAN relaxation of the defect in the dipole's cell, with a search for lower electronic states, in our DFT code, 22 runs (896 atoms): 56 to 359 s each on one H100.", "relaxations with a learned potential, and not DFT, 10 runs (896 atoms): 9 to 14 s each on one shared H100.", "HSE06 single point of the defect in the dipole's cell, with a search for lower electronic states, in our DFT code, 5 runs (896 atoms): 101 to 310 s each on one H100.", "HSE06 single point of the host alone in the dipole's cell, with a search for lower electronic states, in our DFT code (896 atoms): 57 s on one H200.", "r²SCAN relaxation of carriers that the clean core traps, in the dipole's cell, with a search for lower electronic states, in our DFT code, 2 runs (896 atoms): 548 to 551 s each on 32 vCPUs (AMD EPYC).", "HSE06 single point of carriers that the clean core traps, in the dipole's cell, with a search for lower electronic states, in our DFT code (896 atoms): 56 s on one H200.", "dielectric-dependent r²SCAN hybrid single point of the defect in the dipole's cell, with a search for lower electronic states, in our DFT code (896 atoms): 143 s on one H100.", "dielectric-dependent r²SCAN hybrid single point of the host alone in the dipole's cell, with a search for lower electronic states, in our DFT code (896 atoms): 78 s on one H200.", "r²SCAN relaxation of the host alone in the perfect supercell, with a search for lower electronic states, in our DFT code (896 atoms): 455 s on 32 vCPUs (AMD EPYC).", "r²SCAN relaxation of the defect in the perfect supercell, with a search for lower electronic states, in our DFT code, 13 runs (896 atoms): 842 to 5,168 s each on 32 vCPUs (AMD EPYC).", "HSE06 single point of the defect in the perfect supercell, with a search for lower electronic states, in our DFT code, 3 runs (896 atoms): 71 to 145 s each on one H100.", "HSE06 single point of the host alone in the perfect supercell, with a search for lower electronic states, in our DFT code (896 atoms): 61 s on one H200.", "HSE06 single point of the defect in the perfect supercell, with a search for lower electronic states, in our DFT code (896 atoms): 161 s on one H200.", "dielectric-dependent r²SCAN hybrid single point of the defect in the perfect supercell, with a search for lower electronic states, in our DFT code (896 atoms): 93 s on one H100.", "dielectric-dependent r²SCAN hybrid single point of the host alone in the perfect supercell, with a search for lower electronic states, in our DFT code (896 atoms): 88 s on one H100."]}